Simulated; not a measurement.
{"formula": "RbNp2Cl8", "space_group": "P-1", "property": "orbital make-up of the electronic states", "method": {"name": "r²SCAN+U (U = 1 eV on Np), with Löwdin's projections of the states", "program": "dft", "known_error": "We haven't tested it with a U on an f shell, and without a U another choice of orbitals often changes a share by 10 to 60% of itself, and typically moves a centre by 0.1 eV, or by 0.3 for an early metal's d and 0.7 for a metal's p."}, "notes": ["The DFT code projects the states on free atoms' orbitals, made orthogonal by Löwdin's method, and our own script averages over energy, so counts and shares are approximate.", "A shell's centre is the mean energy of the middle 80% of its filled states, over all its element's atoms, and its marks are the means around their 10% and 90% points. Its count includes its share of the bonds, so a formally empty shell has one too.", "Energies are from the Fermi level, and states are counted down to −12 eV, or −17 for Rb 4p, Np 6d and Cl 3p. A shell may have gaps between its marks, so its centre is a mean and needn't be a level. Weight in a distant band can pull a mark far out, and the centre too.", "The U lowers the filled states of the shell that it acts on and raises the empty ones, so these figures depend on its size.", "In reality the 5f states of Np are much changed by spin–orbit coupling and by correlation, which are left out, so their figures are only a rough guide.", "Densities of states are of both spins, and are converged to about 5%, except beside narrow peaks and in dips. Those at the Fermi level are averaged over about 0.1 eV, so beside a steep edge they take in its tail.", "The empty d shell of Rb isn't projected on, though those of Ca, Sr and Ba are. So the other atoms' figures take in part of that weight, and can read up to about a fifth higher than they would beside one of those three.", "The rest of the states lies in shells that aren't named, such as most elements' outer s, or in no orbital, as between the atoms. Most metals' empty p shells aren't projected on, so their neighbours' counts and shares take in part of that weight.", "The d shell of Np is wide enough to take in part of the neighbours' states, so its weight in the filled states and at the Fermi level can be too high.", "These states are calculated without spin–orbit coupling, which would split Rb 4p.", "The remaining notes are on the crystal's structure and ground state.", "The ground state's moments on neptunium are the spins alone, without the orbital moments that spin–orbit coupling brings. The real moments on neptunium, and their order, may be quite different, or they may vanish.", "r²SCAN+U can choose the wrong magnetic order, or give one to a crystal that really has none."], "caution": "The crystal's structure or ground state is in some doubt; see the notes after the results.", "structure": {"cell": {"a": 5.479, "b": 7.408, "c": 7.906, "alpha": 112.44, "beta": 94.07, "gamma": 96.25}, "sites": [["Rb", "1a", 0, 0, 0], ["Np", "2i", 0.4895, 0.673, 0.3172], ["Cl", "2i", 0.0079, 0.7048, 0.2308], ["Cl", "2i", 0.2244, 0.3871, 0.4124], ["Cl", "2i", 0.3705, 0.9395, 0.6501], ["Cl", "2i", 0.4645, 0.6902, 0.9536]], "relaxed_in": "r²SCAN+U (U = 1 eV on Np)", "starting_structure": "a calculated one from the Open Quantum Materials Database"}, "values": {"filled_shells": {"Rb 4p": {"electrons_per_atom": 6.0, "centre_eV": -9.65, "lower_mark_eV": -9.7, "upper_mark_eV": -9.6}, "Np 6d": {"electrons_per_atom": 1.9, "centre_eV": null, "lower_mark_eV": null, "upper_mark_eV": -2.3}, "Np 5f": {"electrons_per_atom": 3.9, "centre_eV": -1.27, "lower_mark_eV": -2.8, "upper_mark_eV": -0.4}, "Cl 3p": {"electrons_per_atom": 5.4, "centre_eV": -2.71, "lower_mark_eV": -4.1, "upper_mark_eV": -1.5}}, "states_at_the_fermi_level_per_eV_per_atom": 0.45, "mean_states_per_eV_per_atom_in_ranges_from_the_fermi_level": {"−1.5 to 0 eV": 0.63, "−0.3 to 0 eV": 0.3, "0 to 0.3 eV": 0.3, "0 to 1.5 eV": 0.061}, "shares_at_the_fermi_level_percent": {"Np 5f": 90, "Cl 3p": 8, "Np 6d": 1, "the rest": 1}, "states_at_the_fermi_level_per_eV_per_atom_of_its_element": {"Np 6d": 0.026, "Np 5f": 2.22, "Cl 3p": 0.051}}, "ground_state": {"method": "r²SCAN+U", "program": "dft", "energy_above_hull_meV_per_atom": 25, "magnetic_order": "ferromagnetic", "kind_of_order_is_decided_in_this_method": false}, "notes_on_the_results": {"notes": ["Part of Np 6d lies far down, among the s bands, which pull its lower mark down to −14.8 eV, and can pull its centre too, which comes out at −5.56 eV, so neither is given as a value.", "Within 1.5 eV of the Fermi level the density of states, per eV and atom and averaged over about 0.1 eV, is highest (1.42) at the lower end of that range. Within 1.5 eV of the Fermi level it is lowest (0.000) at +0.95 eV.", "The remaining notes are on the crystal's structure and ground state.", "The crystal's relaxation began in space group C2/m with 11 atoms in the primitive cell, and didn't keep that symmetry.", "The magnetic order is undecided, since the lowest states are too close to rank with confidence.", "The electrons with a U may settle in several states, and this is the lowest that a search found in this cell. An order of f orbitals can distort a crystal far more here than it really does.", "The ground state's Fermi level lies about 0.2 eV above a gap of about 0.6 eV, with 1 electron between them for every 11 atoms, and about 0.2 eV below a gap of about 1.6 eV, with 1 hole between them for every 11 atoms.", "The crystal comes out as a metal with its U, which suits insulators: a U favours moments, and an order of charges or orbitals that would open a gap can be missed.", "Spin–orbit coupling takes the ground state's density of states at the Fermi level from 0.45 to 0.54 per eV per atom."]}, "run_times": {"this_property": ["r²SCAN+U single point with density of states (22 atoms, 105 k-points, 540-point k-mesh for the density of states, spin-polarised): 3.7 min on 16 vCPUs (AMD EPYC)."]}}